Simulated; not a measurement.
{"subject": "A step of wet etching: the Si–Si bond of SiH(OSiH₃)(SiH₃)–SiH₃, attacked in water by F⁻, with 3 further water molecules", "context": "The cluster is a free molecule that stands for one site of silicon's native oxide, with no lattice to hold it. The etchant is met in ammonium fluoride and buffered HF. Clusters and etchants are crossed systematically, so this needn't be a workable etch, and one step's rate isn't a film's etch rate.", "cluster_smiles": "[SiH3]O[SiH:1]([SiH3])[SiH3:2]", "etchant_smiles": "[F-:3]", "numbered_atoms": "1 is the centre, 2 leaves it, and 3 or an atom like it attacks. Protons on N, O, S and halogens are free to move, so the names are of the starting forms.", "total_charge": -1, "method": {"search": "A learned potential (OrbMol-v2), with a correction for the solvent that we fitted to DFT, searched at random for the complexes, intermediates and saddles, with protons passing directly or by way of the other molecules. It kept only paths on which the named etchant breaks the named bond, though a water may bind the centre too, and which leave the cluster's other bonds whole. So an attack by another of the molecules, on another bond or on a capping group may be faster. Most of that search ran on a quicker network that we taught to copy the potential, which then refined the lowest. All structures are closed shells, so no path by way of radicals, or of the solid's own electrons and holes, was searched.", "structures_and_vibrations": "B3LYP-D4 in PySCF, in a C-PCM continuum of water with SMD's radii (but at least 2 Å for metals), then converged the lowest candidates, followed each saddle downhill to both its ends by relaxations in short steps, and gave the vibrations, by differences of its forces. Its basis is def2-SVP on H to F, and def2-TZVP on heavier atoms without the main groups' f functions, with diffuse functions on N, chalcogens and halogens. Every structure, vibration and energy here is from DFT or beyond. ", "energies": "Final energies are single points by PySCF, in the def2-TZVPD basis with density fitting, in SMD's continuum of water at 25 °C, with SMD18's radii for Br and I and at least 2 Å for each metal. Elements past Kr have def2's scalar-relativistic core potentials, and there is no other relativity, no spin–orbit coupling and no counterpoise correction. The second continuum is C-PCM, with 1.2 times the van der Waals radii (1.32 Å for H, and at least 2.4 Å for metals) and no surface tensions. The values in a vacuum are on the same structures. There most ions with two or more negative charges don't bind their last electrons, which only the basis holds in. CCSD(T) is a composite estimate of its basis limit in a vacuum, with ωB97M-V's solvation energy added: Hartree–Fock in quadruple zeta, MP2's correlation extrapolated from triple and quadruple zeta (both by PySCF), and Psi4's DLPNO-CCSD(T) less its local MP2 in triple zeta, with its normal cut-offs, but for a tight one on pairs and looser ones on triples. The bases are jun-cc-pV(n+d)Z for H, B to F and Al to Cl, cc-pwCVnZ for the d block, and aug-cc-pwCVnZ less its highest diffuse shell for the heavier p block, with core potentials from Cu on. The d block's outer cores and the heavier p block's d shells are correlated, and other cores are frozen. On 14 small reactions of ours, the local approximation was 0.014 eV (0.6% of their mean size) from canonical CCSD(T) on average, and at most 0.04 eV (3%), and bound every complex a little too weakly.", "charges_and_bond_orders": "Charges, Wiberg's bond orders (both in intrinsic atomic orbitals) and frontier levels are ωB97M-V's in SMD. Atoms are numbered by their lines in that point's own structure, and angles are in degrees.", "free_energies": "A free energy adds to each method's energy the zero-point and thermal terms of a rigid rotor and harmonic oscillator, with Grimme's free-rotor entropy for soft modes, at 1 mol/L. Each state is the lowest arrangement that was found for it, with no symmetry number or entropy of conformers, so values are for one bond. Changes of conformer and of hydrogen bonds, the moves of protons away from an intermediate's centre or within the reactants' and products' complexes, and a metal's uptake of water are all taken to be fast.", "barriers_and_rates": "The barrier is the largest rise in free energy along the path, from the separate reactants, their complex, or any intermediate that is reached before that rise's top. B3LYP-D4, with estimated thermal terms, judges which minima off the path are so reached. But where such a minimum seemed deep enough to raise the barrier, and its way in lay within about 30 kJ/mol of that top, ωB97M-V at 25 °C settles it for all methods. Every method's barrier is along the path that is lowest by ωB97M-V, which needn't be its own lowest. Rates are Eyring's, with no tunnelling or recrossing. The continuum is that of pure water at 25 °C at every temperature, which is a rough stand-in for a hot or concentrated bath, and its own entropy is counted in the energy. Bringing molecules together costs a gas's entropy here, so a barrier from the separate reactants probably grows too fast with temperature, by roughly 15 kJ/mol in 100 K, and these rates give no reliable activation energy."}, "known_errors": "These calculations missed their check against measurements, in every method. On 31 measured rates of molecules in water, ωB97M-V's barriers are 13 kJ/mol (17%) off on average, which is over a hundredfold in rate. It orders 49 of 53 clearly different pairs of molecules' rates rightly, but its differences are about as far off as the measured ones are large. Against 19 etch rates of Si, Ge and their compounds, each taken as one site's barrier, it's 27 kJ/mol (30%) off, and orders only 16 of 21 clear pairs rightly, so it doesn't predict selectivities. Its 22 activation energies are 30 kJ/mol (51%) too low on average. No molecule tested an oxidation, fluoride's attack on Si, or any bond of Si or Ge but Si–O, and nothing tested HfO₂, ZrO₂, a low-k film or any III–V compound but AlN. For Si–Si and Si–H bonds, ωB97M-V's barriers are 4 kJ/mol (5%) off on average against five etch rates of silicon, in baths with no oxidant. In our own tests, three new searches in place of the one, with an earlier and less thorough way of following them up, moved 102 barriers by 4 kJ/mol (6%) on average, 13 of them by over 10, and by at most 26. Converging and vibrating the structures again in a triple-zeta basis on every atom moved 21 smaller cases' barriers by 1.2 kJ/mol (1.4%) on average, and by at most 4. The forces leave out the grid's response. Adding it, on a finer grid, moved 34 structures' free energies by 0.3 kJ/mol on average (0.4% of a typical barrier), and by at most 3.", "separate_reactants": {"about": "The zero of every level is the cluster alone at 1 mol/L, and the etchant together with its waters at 1 mol/L, each in the continuum.", "cluster": {"centre": "Si3", "centre's_charge": 0.69, "centre's_neighbours": [{"atoms": "Si3–Si5", "group": "SiH₃, which leaves", "length_ang": 2.353, "bond_order": 0.96, "charge": 0.36}, {"atoms": "Si3–O2", "group": "O(Si)", "length_ang": 1.66, "bond_order": 0.72, "charge": -1.01, "hydrogen_bonds_accepted": 0, "angle_from_the_leaving_atom": 110}, {"atoms": "Si3–Si4", "group": "SiH₃", "length_ang": 2.354, "bond_order": 0.96, "charge": 0.35, "angle_from_the_leaving_atom": 111}, {"atoms": "Si3–H9", "group": "H", "length_ang": 1.487, "bond_order": 0.92, "charge": -0.14, "angle_from_the_leaving_atom": 110}], "highest_filled_eV": -9.36, "lowest_empty_eV": 0.817}, "etchant_with_its_waters": {"molecules": "F⁻ + 3 H₂O", "highest_filled_eV": -11.043, "imaginary_modes_counted_as_real_per_cm": ["44i"]}}, "mechanism": "associative: the centre takes a new group, and the bond breaks afterwards", "lowest_path_found": [{"point": "the reactants' complex", "molecules": "Si₄H₁₀O + F⁻ + 3 H₂O", "free_energy_at_25_C_kJ_per_mol": {"ωB97M-V": 18.2, "PBE0-D3(BJ)": 26.6, "r²SCAN-D4": 20.3, "LC-ωPBE-D3(BJ)": 24.2, "CCSD(T)": 24.9, "ωB97M-V in C-PCM": 23.9}, "energy_without_thermal_terms_by_ωB97M-V_kJ_per_mol": -42.4, "centre": "Si3", "centre's_charge": 0.68, "centre's_neighbours": [{"atoms": "Si3–Si5", "group": "SiH₃, which leaves", "length_ang": 2.344, "bond_order": 0.96, "charge": 0.36}, {"atoms": "Si3–O2", "group": "O(Si)", "length_ang": 1.695, "bond_order": 0.65, "charge": -1.03, "hydrogen_bonds_accepted": 0, "angle_from_the_leaving_atom": 107}, {"atoms": "Si3–Si4", "group": "SiH₃", "length_ang": 2.346, "bond_order": 0.96, "charge": 0.36, "angle_from_the_leaving_atom": 113}, {"atoms": "Si3–H13", "group": "H", "length_ang": 1.48, "bond_order": 0.93, "charge": -0.14, "angle_from_the_leaving_atom": 114}]}, {"point": "held point 1", "what": "No lower saddle was found for this part, in which Si3–F6 forms. In its place this is the structure relaxed with Si3–F6 held apart, from which DFT falls to the bonded side when it's let go.", "force_left_on_that_bond_eV_per_ang": 0.15, "free_energy_at_25_C_kJ_per_mol": {"ωB97M-V": 46.5, "PBE0-D3(BJ)": 50.1, "r²SCAN-D4": 44.2, "LC-ωPBE-D3(BJ)": 51.4, "CCSD(T)": 52.4, "ωB97M-V in C-PCM": 45.1}, "energy_without_thermal_terms_by_ωB97M-V_kJ_per_mol": -22.1, "centre": "Si3", "centre's_charge": 0.68, "centre's_neighbours": [{"atoms": "Si3–Si5", "group": "SiH₃, which leaves", "length_ang": 2.354, "bond_order": 0.96, "charge": 0.36}, {"atoms": "Si3–O2", "group": "O(Si)", "length_ang": 1.667, "bond_order": 0.71, "charge": -1.01, "hydrogen_bonds_accepted": 0, "angle_from_the_leaving_atom": 109}, {"atoms": "Si3–Si4", "group": "SiH₃", "length_ang": 2.354, "bond_order": 0.96, "charge": 0.37, "angle_from_the_leaving_atom": 113}, {"atoms": "Si3–F6", "group": "F", "length_ang": 3.275, "bond_order": 0, "charge": -0.71, "hydrogen_bonds_accepted": 2, "angle_from_the_leaving_atom": 65}, {"atoms": "Si3–H13", "group": "H", "length_ang": 1.489, "bond_order": 0.92, "charge": -0.14, "angle_from_the_leaving_atom": 109}]}, {"point": "intermediate 1", "what": "an adduct", "molecules": "Si₄H₁₀OF⁻ + 3 H₂O", "free_energy_at_25_C_kJ_per_mol": {"ωB97M-V": 26.7, "PBE0-D3(BJ)": 34.3, "r²SCAN-D4": 27.7, "LC-ωPBE-D3(BJ)": 34.8, "CCSD(T)": 36.1, "ωB97M-V in C-PCM": 25.7}, "energy_without_thermal_terms_by_ωB97M-V_kJ_per_mol": -43.6, "centre": "Si3", "centre's_charge": 0.69, "centre's_neighbours": [{"atoms": "Si3–Si5", "group": "SiH₃, which leaves", "length_ang": 2.343, "bond_order": 0.96, "charge": 0.36}, {"atoms": "Si3–O2", "group": "O(Si)", "length_ang": 1.709, "bond_order": 0.62, "charge": -1.03, "hydrogen_bonds_accepted": 0, "angle_from_the_leaving_atom": 105}, {"atoms": "Si3–Si4", "group": "SiH₃", "length_ang": 2.34, "bond_order": 0.96, "charge": 0.37, "angle_from_the_leaving_atom": 114}, {"atoms": "Si3–F6", "group": "F", "length_ang": 2.357, "bond_order": 0.14, "charge": -0.67, "hydrogen_bonds_accepted": 2, "angle_from_the_leaving_atom": 76}, {"atoms": "Si3–H13", "group": "H", "length_ang": 1.481, "bond_order": 0.92, "charge": -0.14, "angle_from_the_leaving_atom": 115}]}, {"point": "held point 2", "what": "No lower saddle was found for this part, in which Si3–Si5 breaks. In its place this is the structure relaxed with Si3–Si5 held apart, from which DFT falls to the bonded side when it's let go.", "force_left_on_that_bond_eV_per_ang": 0.14, "free_energy_at_25_C_kJ_per_mol": {"ωB97M-V": 59.4, "PBE0-D3(BJ)": 71.8, "r²SCAN-D4": 67.3, "LC-ωPBE-D3(BJ)": 84.5, "CCSD(T)": 69.2, "ωB97M-V in C-PCM": 56.1}, "energy_without_thermal_terms_by_ωB97M-V_kJ_per_mol": -3.7, "centre": "Si3", "centre's_charge": 1.25, "centre's_neighbours": [{"atoms": "Si3–Si5", "group": "SiH₃, which leaves", "length_ang": 3.815, "bond_order": 0.06, "charge": -0.28}, {"atoms": "Si3–O2", "group": "O(Si)", "length_ang": 1.629, "bond_order": 0.76, "charge": -1.0, "hydrogen_bonds_accepted": 0, "angle_from_the_leaving_atom": 82}, {"atoms": "Si3–Si4", "group": "SiH₃", "length_ang": 2.349, "bond_order": 0.94, "charge": 0.31, "angle_from_the_leaving_atom": 68}, {"atoms": "Si3–F6", "group": "F", "length_ang": 1.649, "bond_order": 0.58, "charge": -0.59, "hydrogen_bonds_accepted": 1, "angle_from_the_leaving_atom": 173}, {"atoms": "Si3–H13", "group": "H", "length_ang": 1.473, "bond_order": 0.88, "charge": -0.18, "angle_from_the_leaving_atom": 77}]}, {"point": "intermediate 2", "what": "an intermediate with the bond broken and a new group on the centre", "molecules": "Si₃H₇OF + SiH₃⁻ + 3 H₂O", "free_energy_at_25_C_kJ_per_mol": {"ωB97M-V": 54.3, "PBE0-D3(BJ)": 68.9, "r²SCAN-D4": 60.9, "LC-ωPBE-D3(BJ)": 82.0, "CCSD(T)": 67.3, "ωB97M-V in C-PCM": 47.0}, "energy_without_thermal_terms_by_ωB97M-V_kJ_per_mol": -8.6, "centre": "Si3", "centre's_charge": 1.28, "centre's_neighbours": [{"atoms": "Si3–Si5", "group": "SiH₃, which leaves", "length_ang": 5.479, "bond_order": 0, "charge": -0.3}, {"atoms": "Si3–O2", "group": "O(Si)", "length_ang": 1.637, "bond_order": 0.74, "charge": -1.01, "hydrogen_bonds_accepted": 0, "angle_from_the_leaving_atom": 66}, {"atoms": "Si3–Si4", "group": "SiH₃", "length_ang": 2.341, "bond_order": 0.94, "charge": 0.34, "angle_from_the_leaving_atom": 66}, {"atoms": "Si3–F6", "group": "F", "length_ang": 1.65, "bond_order": 0.57, "charge": -0.61, "hydrogen_bonds_accepted": 0, "angle_from_the_leaving_atom": 157}, {"atoms": "Si3–H13", "group": "H", "length_ang": 1.475, "bond_order": 0.87, "charge": -0.19, "angle_from_the_leaving_atom": 101}]}, {"point": "held point 3", "what": "No lower saddle was found for this part, in which Si3–O9 forms. In its place this is the structure relaxed with Si3–O9 held apart, from which DFT falls to the bonded side when it's let go.", "force_left_on_that_bond_eV_per_ang": 0.02, "free_energy_at_25_C_kJ_per_mol": {"ωB97M-V": 62.1, "PBE0-D3(BJ)": 75.8, "r²SCAN-D4": 69.0, "LC-ωPBE-D3(BJ)": 87.9, "CCSD(T)": 73.9, "ωB97M-V in C-PCM": 59.9}, "energy_without_thermal_terms_by_ωB97M-V_kJ_per_mol": -3.2, "centre": "Si3", "centre's_charge": 1.28, "centre's_neighbours": [{"atoms": "Si3–Si5", "group": "SiH₃, which leaves", "length_ang": 4.494, "bond_order": 0, "charge": -0.3}, {"atoms": "Si3–O2", "group": "O(Si)", "length_ang": 1.628, "bond_order": 0.76, "charge": -1.01, "hydrogen_bonds_accepted": 0, "angle_from_the_leaving_atom": 56}, {"atoms": "Si3–Si4", "group": "SiH₃", "length_ang": 2.349, "bond_order": 0.94, "charge": 0.33, "angle_from_the_leaving_atom": 65}, {"atoms": "Si3–F6", "group": "F", "length_ang": 1.641, "bond_order": 0.59, "charge": -0.6, "hydrogen_bonds_accepted": 0, "angle_from_the_leaving_atom": 144}, {"atoms": "Si3–O9", "group": "OH₂", "length_ang": 3.369, "bond_order": 0, "charge": -0.84, "hydrogen_bonds_accepted": 0, "angle_from_the_leaving_atom": 50}, {"atoms": "Si3–H13", "group": "H", "length_ang": 1.475, "bond_order": 0.88, "charge": -0.18, "angle_from_the_leaving_atom": 111}]}, {"point": "intermediate 3", "what": "an intermediate with the bond broken and a new group on the centre", "molecules": "Si₃H₉O₂F + SiH₃⁻ + 2 H₂O", "free_energy_at_25_C_kJ_per_mol": {"ωB97M-V": 61.5, "PBE0-D3(BJ)": 74.7, "r²SCAN-D4": 66.1, "LC-ωPBE-D3(BJ)": 85.7, "CCSD(T)": 78.4, "ωB97M-V in C-PCM": 54.6}, "energy_without_thermal_terms_by_ωB97M-V_kJ_per_mol": -9.4, "centre": "Si3", "centre's_charge": 1.25, "centre's_neighbours": [{"atoms": "Si3–Si5", "group": "SiH₃, which leaves", "length_ang": 4.301, "bond_order": 0, "charge": -0.29}, {"atoms": "Si3–O2", "group": "O(Si)", "length_ang": 1.655, "bond_order": 0.7, "charge": -1.01, "hydrogen_bonds_accepted": 0, "angle_from_the_leaving_atom": 63}, {"atoms": "Si3–Si4", "group": "SiH₃", "length_ang": 2.347, "bond_order": 0.93, "charge": 0.31, "angle_from_the_leaving_atom": 68}, {"atoms": "Si3–F6", "group": "F", "length_ang": 1.707, "bond_order": 0.49, "charge": -0.65, "hydrogen_bonds_accepted": 0, "angle_from_the_leaving_atom": 134}, {"atoms": "Si3–O9", "group": "OH₂", "length_ang": 2.115, "bond_order": 0.29, "charge": -0.73, "hydrogen_bonds_accepted": 0, "angle_from_the_leaving_atom": 50}, {"atoms": "Si3–H13", "group": "H", "length_ang": 1.476, "bond_order": 0.88, "charge": -0.19, "angle_from_the_leaving_atom": 131}]}, {"point": "saddle 1", "what": "Between the two ends of its descents, H24 moves from O9 to Si5.", "unstable_mode_per_cm": "983i", "that_mode_mostly_changes": ["O9–H24", "Si5–H24"], "free_energy_at_25_C_kJ_per_mol": {"ωB97M-V": 63.6, "PBE0-D3(BJ)": 74.6, "r²SCAN-D4": 59.8, "LC-ωPBE-D3(BJ)": 85.0, "CCSD(T)": 80.2, "ωB97M-V in C-PCM": 56.6}, "energy_without_thermal_terms_by_ωB97M-V_kJ_per_mol": 4.2, "centre": "Si3", "centre's_charge": 1.26, "centre's_neighbours": [{"atoms": "Si3–Si5", "group": "SiH₃, which leaves", "length_ang": 4.21, "bond_order": 0, "charge": -0.07}, {"atoms": "Si3–O2", "group": "O(Si)", "length_ang": 1.679, "bond_order": 0.68, "charge": -1.02, "hydrogen_bonds_accepted": 0, "angle_from_the_leaving_atom": 130}, {"atoms": "Si3–Si4", "group": "SiH₃", "length_ang": 2.356, "bond_order": 0.91, "charge": 0.27, "angle_from_the_leaving_atom": 70}, {"atoms": "Si3–F6", "group": "F", "length_ang": 1.766, "bond_order": 0.44, "charge": -0.66, "hydrogen_bonds_accepted": 0, "angle_from_the_leaving_atom": 138}, {"atoms": "Si3–O9", "group": "OH₂", "length_ang": 1.878, "bond_order": 0.43, "charge": -0.79, "hydrogen_bonds_accepted": 0, "angle_from_the_leaving_atom": 42}, {"atoms": "Si3–H13", "group": "H", "length_ang": 1.483, "bond_order": 0.86, "charge": -0.21, "angle_from_the_leaving_atom": 74}], "other_changing_bonds": [{"atoms": "Si5–H24", "length_ang": 1.912, "bond_order": 0.47}, {"atoms": "O9–H24", "length_ang": 1.181, "bond_order": 0.45}]}, {"point": "the products' complex", "molecules": "Si₃H₈O₂F⁻ + SiH₄ + 2 H₂O", "free_energy_at_25_C_kJ_per_mol": {"ωB97M-V": -72.2, "PBE0-D3(BJ)": -40.6, "r²SCAN-D4": -59.6, "LC-ωPBE-D3(BJ)": -51.2, "CCSD(T)": -59.2, "ωB97M-V in C-PCM": -77.9}, "energy_without_thermal_terms_by_ωB97M-V_kJ_per_mol": -144.6, "centre": "Si3", "centre's_charge": 1.27, "centre's_neighbours": [{"atoms": "Si3–Si5", "group": "SiH₄, which leaves", "length_ang": 4.091, "bond_order": 0, "charge": 0.58}, {"atoms": "Si3–O2", "group": "O(Si)", "length_ang": 1.784, "bond_order": 0.51, "charge": -1.02, "hydrogen_bonds_accepted": 1}, {"atoms": "Si3–Si4", "group": "SiH₃", "length_ang": 2.361, "bond_order": 0.9, "charge": 0.27}, {"atoms": "Si3–F6", "group": "F", "length_ang": 1.799, "bond_order": 0.41, "charge": -0.68, "hydrogen_bonds_accepted": 0}, {"atoms": "Si3–O9", "group": "OH", "length_ang": 1.71, "bond_order": 0.66, "charge": -0.87, "hydrogen_bonds_accepted": 1}, {"atoms": "Si3–H13", "group": "H", "length_ang": 1.485, "bond_order": 0.85, "charge": -0.23}]}], "barrier": {"at_25_C_kJ_per_mol": {"ωB97M-V": 63.6, "PBE0-D3(BJ)": 75.8, "r²SCAN-D4": 69.0, "LC-ωPBE-D3(BJ)": 87.9, "CCSD(T)": 80.2, "ωB97M-V in C-PCM": 59.9}, "range_over_the_methods_kJ_per_mol": 28.0, "that_range_as_percent_of_ωB97M-V's_barrier": 44, "by_ωB97M-V_it_runs": "from the separate reactants to saddle 1", "its_parts_by_ωB97M-V_kJ_per_mol": {"energy_in_a_vacuum": -72.7, "the_continuum": 76.9, "zero_point_energy": -1.6, "thermal_enthalpy": -3.3, "minus_T_times_entropy": 64.3}, "the_same_rise_by_the_structures'_B3LYP-D4_kJ_per_mol": 95.2}, "rates": [{"celsius": 25, "barrier_by_ωB97M-V_kJ_per_mol": 63.6, "log10_of_the_rate_per_second_with_1_mol_per_L_of_etchant": {"ωB97M-V": 1.6, "PBE0-D3(BJ)": -0.5, "r²SCAN-D4": 0.7, "LC-ωPBE-D3(BJ)": -2.6, "CCSD(T)": -1.3, "ωB97M-V in C-PCM": 2.3}, "log10_of_the_dilute_rate_constant_from_the_separate_reactants_by_ωB97M-V_L_per_mol_s": 1.6}, {"celsius": 80, "barrier_by_ωB97M-V_kJ_per_mol": 75.0, "log10_of_the_rate_per_second_with_1_mol_per_L_of_etchant": {"ωB97M-V": 1.8, "PBE0-D3(BJ)": 0.1, "r²SCAN-D4": 1.1, "LC-ωPBE-D3(BJ)": -1.7, "CCSD(T)": -0.7, "ωB97M-V in C-PCM": 2.4}}], "another_path": {"mechanism": "associative: the centre takes a new group, and the bond breaks afterwards", "points": ["the reactants' complex", "held point 1", "intermediate 1", "held point 2", "intermediate 2", {"point": "saddle 2", "what": "Between the two ends of its descents, Si3–O9 forms and H24 moves from O9 to Si5.", "unstable_mode_per_cm": "959i", "that_mode_mostly_changes": ["O9–H24", "Si5–H24"], "free_energy_at_25_C_kJ_per_mol": {"ωB97M-V": 67.6, "PBE0-D3(BJ)": 78.5, "r²SCAN-D4": 64.1, "LC-ωPBE-D3(BJ)": 90.2, "CCSD(T)": 83.3, "ωB97M-V in C-PCM": 60.9}, "energy_without_thermal_terms_by_ωB97M-V_kJ_per_mol": 6.3, "centre": "Si3", "centre's_charge": 1.27, "centre's_neighbours": [{"atoms": "Si3–Si5", "group": "SiH₃, which leaves", "length_ang": 4.295, "bond_order": 0, "charge": -0.06}, {"atoms": "Si3–O2", "group": "O(Si)", "length_ang": 1.676, "bond_order": 0.69, "charge": -1.02, "hydrogen_bonds_accepted": 0, "angle_from_the_leaving_atom": 129}, {"atoms": "Si3–Si4", "group": "SiH₃", "length_ang": 2.354, "bond_order": 0.92, "charge": 0.29, "angle_from_the_leaving_atom": 78}, {"atoms": "Si3–F6", "group": "F", "length_ang": 1.734, "bond_order": 0.46, "charge": -0.67, "hydrogen_bonds_accepted": 0, "angle_from_the_leaving_atom": 137}, {"atoms": "Si3–O9", "group": "OH₂", "length_ang": 1.93, "bond_order": 0.39, "charge": -0.79, "hydrogen_bonds_accepted": 0, "angle_from_the_leaving_atom": 40}, {"atoms": "Si3–H13", "group": "H", "length_ang": 1.483, "bond_order": 0.85, "charge": -0.22, "angle_from_the_leaving_atom": 61}], "other_changing_bonds": [{"atoms": "Si5–H24", "length_ang": 1.903, "bond_order": 0.48}, {"atoms": "O9–H24", "length_ang": 1.182, "bond_order": 0.45}]}, "the products' complex"], "barrier_at_25_C_kJ_per_mol": {"ωB97M-V": 67.6, "PBE0-D3(BJ)": 78.5, "r²SCAN-D4": 67.3, "LC-ωPBE-D3(BJ)": 90.2, "CCSD(T)": 83.3, "ωB97M-V in C-PCM": 60.9}}, "net_reaction": {"about": "That bond's reaction with the neutral reagent, between separate molecules in the continuum with no explicit water, each at 1 mol/L but for water, which is pure. Against eight measured equilibria, ωB97M-V's net reactions are 28 kJ/mol (109%) too favourable for the four in which HF replaces a borate's OH, and 6 (47%) off on average for the rest. Against the NBS tables (Wagman et al., J. Phys. Chem. Ref. Data 11, Suppl. 2, 1982), ωB97M-V in SMD hydrates a lone HF 14 kJ/mol (43%) too weakly, and a water 4 kJ/mol (16%) too strongly, which by itself makes the side with HF too high.", "smiles": "F + [SiH3]O[SiH]([SiH3])[SiH3] >> F[SiH]([SiH3])O[SiH3] + [SiH4]", "free_energy_at_25_C_kJ_per_mol": {"ωB97M-V": -142.1, "PBE0-D3(BJ)": -117.6, "r²SCAN-D4": -135.6, "LC-ωPBE-D3(BJ)": -125.6, "CCSD(T)": -136.1, "ωB97M-V in C-PCM": -143.5}, "energy_without_thermal_terms_by_ωB97M-V_kJ_per_mol": -136.5}, "starts_in_the_search": 8743, "doubts": ["Some of these results are doubtful; see the notes after them."], "series": ["SiH–SiH₃, with SiH₃ or OSiH₃ on the centre, in which what changes is the number of OSiH₃ groups on the centre", "SiH(OSiH₃)(SiH₃)–SiH₃ with each etchant"], "structures_ang": {"the separate cluster": ["Si -1.988 0.115 1.607", "O -0.361 0.259 1.408", "Si 0.910 0.146 0.347", "Si 0.977 -1.999 -0.621", "Si 0.717 1.803 -1.314", "H -2.421 -1.257 1.243", "H -2.692 1.095 0.742", "H -2.300 0.384 3.029", "H 2.152 0.371 1.133", "H 2.162 -2.101 -1.514", "H 1.068 -3.056 0.421", "H -0.248 -2.240 -1.430", "H 0.690 3.165 -0.717", "H -0.537 1.604 -2.089", "H 1.871 1.711 -2.247"], "the reactants' complex": ["Si -0.489 -3.619 -1.706", "O 0.448 -2.585 -0.845", "Si 0.390 -1.028 -0.179", "Si 0.176 0.451 -1.987", "Si -1.463 -0.985 1.257", "F 0.351 1.265 0.848", "O 0.973 1.303 3.410", "O 2.676 2.427 0.408", "O -1.443 3.141 0.518", "H 0.248 -4.064 -2.915", "H -1.750 -2.953 -2.125", "H -0.823 -4.806 -0.881", "H 1.694 -0.937 0.517", "H -1.071 1.256 -1.889", "H 0.104 -0.306 -3.272", "H 1.325 1.390 -2.099", "H -2.438 0.064 0.860", "H -2.187 -2.290 1.200", "H -1.086 -0.762 2.678", "H 1.698 1.941 3.463", "H 0.730 1.280 2.450", "H 2.784 2.471 -0.553", "H 1.798 1.986 0.538", "H -0.775 2.416 0.632", "H -1.869 2.944 -0.328"], "held point 1": ["Si 3.635 2.182 -1.073", "O 2.691 0.845 -1.221", "Si 1.400 0.011 -0.577", "Si 1.914 -0.656 1.621", "Si -0.539 1.338 -0.717", "F -1.094 -1.016 1.282", "O -3.448 -0.090 1.519", "O -4.107 -1.712 -0.692", "O -1.485 -2.736 -0.546", "H 4.360 2.156 0.222", "H 4.607 2.185 -2.190", "H 2.799 3.407 -1.133", "H 1.229 -1.195 -1.433", "H 3.393 -0.542 1.800", "H 1.293 0.224 2.643", "H 1.556 -2.071 1.888", "H -1.711 0.571 -1.209", "H -0.878 1.980 0.579", "H -0.289 2.437 -1.696", "H -3.419 0.856 1.317", "H -2.491 -0.407 1.446", "H -3.995 -1.087 0.060", "H -3.220 -2.132 -0.757", "H -1.274 -2.052 0.168", "H -0.927 -2.496 -1.301"], "intermediate 1": ["Si 3.536 1.983 -0.867", "O 2.717 0.575 -1.034", "Si 1.319 -0.173 -0.398", "Si 1.620 -0.206 1.922", "Si -0.467 1.163 -1.118", "F -0.582 -1.252 0.487", "O -2.572 -0.360 1.884", "O -4.237 -1.498 -0.094", "O -1.913 -2.590 -1.285", "H 4.848 1.740 -0.215", "H 3.772 2.585 -2.203", "H 2.763 2.944 -0.036", "H 1.401 -1.496 -1.058", "H 2.901 0.458 2.315", "H 0.533 0.527 2.625", "H 1.673 -1.590 2.467", "H -1.422 0.412 -1.977", "H -1.228 1.721 0.032", "H 0.015 2.328 -1.920", "H -2.547 0.607 1.828", "H -1.767 -0.664 1.377", "H -3.762 -1.044 0.637", "H -3.508 -1.919 -0.600", "H -1.354 -2.082 -0.630", "H -1.738 -2.168 -2.139"], "held point 2": ["Si 1.305 0.399 -3.430", "O 1.040 0.987 -1.913", "Si 0.195 1.102 -0.526", "Si -1.759 -0.202 -0.545", "Si 0.954 -2.635 -0.405", "F -0.303 2.673 -0.465", "O 0.771 -1.033 2.564", "O -1.081 0.885 3.175", "O -0.687 3.504 2.376", "H 2.564 -0.378 -3.439", "H 1.430 1.555 -4.350", "H 0.170 -0.452 -3.855", "H 1.113 0.996 0.621", "H -2.047 -0.780 0.789", "H -2.899 0.690 -0.912", "H -1.684 -1.272 -1.568", "H -0.095 -3.729 -0.584", "H 2.168 -3.553 -0.262", "H 1.139 -2.306 -1.881", "H 0.677 -1.807 3.141", "H 0.782 -1.414 1.636", "H -0.433 0.180 2.918", "H -1.939 0.557 2.867", "H -0.572 3.474 1.414", "H -0.811 2.560 2.635"], "intermediate 2": ["Si -0.650 -1.743 -1.222", "O -1.526 -1.737 0.174", "Si -1.630 -1.244 1.731", "Si 0.381 -1.360 2.924", "Si 2.693 0.774 -0.963", "F -2.596 -2.404 2.396", "O 0.114 2.545 -2.258", "O -2.063 2.203 -0.649", "O -0.205 0.852 0.924", "H -1.081 -2.928 -2.002", "H 0.796 -1.845 -0.923", "H -0.924 -0.517 -2.005", "H -2.471 -0.040 1.871", "H 0.507 -0.189 3.830", "H 0.426 -2.592 3.760", "H 1.538 -1.389 1.997", "H 3.026 -0.095 -2.172", "H 3.189 -0.190 0.108", "H 3.935 1.661 -1.013", "H 0.806 2.008 -1.776", "H 0.049 2.126 -3.130", "H -2.652 1.538 -1.035", "H -1.352 2.339 -1.326", "H -0.894 1.350 0.426", "H 0.585 0.878 0.331"], "held point 3": ["Si -1.295 -1.924 -0.953", "O -1.356 -0.747 0.205", "Si -1.318 -0.380 1.791", "Si 0.706 -0.905 2.861", "Si 2.316 -0.362 -0.853", "F -2.424 -1.356 2.511", "O 0.125 1.445 -2.704", "O -1.658 2.577 -0.969", "O 0.576 2.199 0.737", "H -0.538 -1.420 -2.117", "H -2.685 -2.240 -1.363", "H -0.657 -3.145 -0.408", "H -1.848 0.983 1.982", "H 1.842 -0.080 2.393", "H 0.512 -0.669 4.318", "H 1.009 -2.345 2.656", "H 1.733 -1.580 -0.144", "H 3.625 -0.293 -0.071", "H 2.864 -1.102 -2.072", "H 0.779 1.020 -2.080", "H -0.247 0.699 -3.201", "H -1.084 2.186 -1.676", "H -1.799 3.496 -1.241", "H -0.235 2.398 0.222", "H 1.056 1.546 0.174"], "intermediate 3": ["Si -1.211 -1.972 -0.863", "O -1.333 -0.625 0.061", "Si -1.145 -0.069 1.609", "Si 0.764 -0.668 2.836", "Si 2.396 -0.211 -0.828", "F -2.108 -1.253 2.373", "O 0.129 1.456 -2.758", "O -1.448 2.860 -1.038", "O 0.008 1.503 0.788", "H -0.479 -1.646 -2.109", "H -2.572 -2.448 -1.221", "H -0.499 -3.051 -0.136", "H -2.023 1.064 1.962", "H 2.016 0.031 2.452", "H 0.505 -0.370 4.274", "H 0.993 -2.136 2.733", "H 2.055 -1.522 -0.129", "H 3.748 0.030 -0.169", "H 2.911 -0.811 -2.132", "H 0.765 1.060 -2.104", "H -0.309 0.688 -3.158", "H -2.358 2.525 -1.057", "H -0.977 2.369 -1.759", "H -0.558 2.058 0.182", "H 0.730 1.141 0.192"], "saddle 1": ["Si -2.133 -2.230 2.535", "O -0.924 -1.806 1.506", "Si -0.852 -1.529 -0.149", "Si -1.603 0.563 -0.928", "Si 2.155 0.291 -2.465", "F -2.492 -2.144 -0.379", "O 2.005 3.004 0.147", "O 1.220 1.020 1.896", "O 0.933 -0.986 0.071", "H -3.281 -1.292 2.450", "H -1.573 -2.169 3.908", "H -2.617 -3.611 2.285", "H -0.334 -2.585 -1.053", "H -1.966 0.477 -2.374", "H -2.846 0.974 -0.210", "H -0.634 1.686 -0.797", "H 3.417 -0.217 -3.132", "H 1.250 0.431 -3.672", "H 2.547 1.753 -2.291", "H 1.284 3.624 -0.043", "H 2.162 2.549 -0.703", "H 1.464 1.773 1.304", "H 0.342 1.245 2.240", "H 1.424 -0.541 -0.907", "H 1.052 -0.280 0.761"], "the products' complex": ["Si -1.328 1.331 -0.670", "O -0.117 0.409 -0.076", "Si 0.308 -1.304 -0.342", "Si -1.599 -2.189 0.733", "Si 0.094 0.734 3.199", "F 0.762 -3.019 -0.639", "O 2.236 1.883 -0.422", "O 1.906 0.905 -3.066", "O 0.286 -1.056 -2.034", "H -0.945 1.988 -1.948", "H -2.550 0.521 -0.926", "H -1.666 2.398 0.306", "H 1.598 -1.121 0.369", "H -2.504 -1.198 1.382", "H -2.445 -2.965 -0.225", "H -1.208 -3.157 1.801", "H 0.261 -0.704 2.887", "H 0.218 0.913 4.670", "H -1.249 1.196 2.780", "H 1.149 1.533 2.534", "H 1.444 1.385 -0.121", "H 2.261 1.659 -1.377", "H 1.346 1.522 -3.560", "H 0.458 -1.874 -2.525", "H 1.284 0.211 -2.732"], "saddle 2": ["Si -0.616 -2.054 2.881", "O -1.562 -1.877 1.552", "Si -1.356 -1.555 -0.080", "Si -2.098 0.508 -0.935", "Si 2.144 -0.163 -2.146", "F -2.838 -2.358 -0.486", "O 1.003 3.108 -0.722", "O 0.585 1.652 1.583", "O 0.359 -0.755 0.299", "H 0.513 -2.984 2.626", "H -1.470 -2.625 3.952", "H -0.073 -0.757 3.355", "H -0.572 -2.520 -0.889", "H -1.966 1.602 0.068", "H -1.252 0.902 -2.100", "H -3.514 0.515 -1.402", "H 1.669 -0.644 -3.501", "H 2.269 1.325 -2.453", "H 3.608 -0.543 -2.222", "H 0.142 3.323 -1.114", "H 1.399 2.468 -1.345", "H 1.402 1.689 2.102", "H 0.754 2.221 0.794", "H 1.065 -0.573 -0.632", "H 0.404 0.093 0.814"]}, "notes_on_the_results": {"doubts": ["The structures' own method gives a barrier 32 kJ/mol higher, so ωB97M-V's own saddle may lie elsewhere."]}, "run_times": ["search by a learned potential (OrbMol-v2) plus a model of solvation (25 atoms): 720 s on 32 vCPUs (Intel Xeon).", "convergence of saddles, with the descents to their ends, by B3LYP-D4 in C-PCM water, in PySCF, 7 runs (25 atoms): 295 to 701 s each on 8 vCPUs (AMD EPYC, Intel Xeon).", "relaxation of the lowest candidates by B3LYP-D4 in C-PCM water, in PySCF, 6 runs (25 atoms): 35 to 451 s each on 8 vCPUs (AMD EPYC, Intel Xeon).", "vibrations by B3LYP-D4 in C-PCM water, in PySCF, 11 runs (15 to 25 atoms): 179 to 714 s each on 16 vCPUs (AMD EPYC, Intel Xeon).", "search by a learned potential (OrbMol-v2) plus a model of solvation, 3 runs (10 to 15 atoms): 94 to 170 s each on 16 vCPUs (AMD EPYC, Intel Xeon).", "relaxation of the lowest candidates by B3LYP-D4 in C-PCM water, in PySCF, 5 runs (2 to 15 atoms): 12 to 197 s each on 4 vCPUs (AMD EPYC, Intel Xeon).", "vibrations by B3LYP-D4 in C-PCM water, in PySCF, 4 runs (2 to 12 atoms): 7 to 217 s each on 4 vCPUs (AMD EPYC, Intel Xeon).", "search by a learned potential (OrbMol-v2) plus a model of solvation, 2 runs (2 to 5 atoms): 11 to 16 s each on 4 vCPUs (AMD EPYC).", "def2-TZVPD single points in PySCF, in four functionals in SMD water, and in ωB97M-V also in C-PCM and a vacuum, 15 runs (2 to 25 atoms): 11 to 888 s each on 4 vCPUs (AMD EPYC, Intel Xeon)."]}